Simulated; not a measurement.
{"property": "how strain changes a point defect's energies", "host": "rock-salt TaC", "formula": "TaC", "defect": "Co on a site of Ta", "symbol": "Co_Ta", "method": "Plane-wave PAW DFT, in a supercell of 128 sites with 6×6×6 k-points, Methfessel–Paxton smearing of 0.2 eV and the defect's own symmetry, at 0 K and without vibrations, dispersion or spin–orbit coupling. It started on that site and was rattled and relaxed, and no other site was searched. PBEsol relaxed the atoms to 0.005 eV/Å without strain, and to 0.01 at each strain of the series. r²SCAN and RPBE each moved the atoms again, without strain. Each method has its own lattice and elastic constants, and its cutoff's middle is 390 eV in PBEsol, 570 eV in r²SCAN and 390 eV in RPBE. Each relaxed cell was searched for lower electronic states of that symmetry. A strained one starts from the unstrained structure and magnetic order, so another form may come lower under strain. Dipoles come from the stress less the perfect supercell's, averaged over the defect's own symmetry.", "known_error": "On about 4×4×4 k-points the main method (PBEsol, or RPBE in Fe, Co and Ni) missed 63 measured volumes of solutes and vacancies in elemental metals by just over 25% of their mean size on average, with every clear sign right, which narrowly fails a mark that was set beforehand. It was worst in iron and for both vacancies that were checked, whose contractions came out about twice the measured ones. No compound was checked. The series' departures from straight lines depend on the k-mesh, and are unsure.", "definitions": "Strain and stress are positive in tension. The conventional cell's a lies along x and its b in the plane of x and y, and tensors are listed as xx, yy, zz, yz, xz and xy. The elastic dipole is minus the formation energy's slope in the strain, with the atoms' chemical potentials fixed. The relaxation volume is that energy's slope in the pressure, where 1 Å³ is 6.24 meV/GPa. It's the crystal's change of volume at a fixed number of sites. An atom's listed neighbours are only its nearest, and may leave out bonds that are over about a tenth longer. Under biaxial strain the crystal is a film on the named plane with a free face, and under uniaxial stress a bar along the named direction with free sides, both by linear elasticity.", "notes": ["At a biaxial strain of -2% in PBEsol, the defect may have changed its form, as an atom moved 0.28 Å and its spin moved.", "At a biaxial strain of +2% in PBEsol, the defect may have changed its form, as an atom moved 0.35 Å and its spin moved."], "host_crystal": {"space_group": "Fm-3m", "a_b_c_Å": {"PBEsol": [4.439, 4.439, 4.439], "r²SCAN": [4.462, 4.462, 4.462], "RPBE": [4.495, 4.495, 4.495]}, "volume_per_atom_Å3": {"PBEsol": 10.93, "r²SCAN": 11.1, "RPBE": 11.36}, "bulk_modulus_GPa": {"PBEsol": 341, "r²SCAN": 336, "RPBE": 310}, "elastic_constants_in_PBEsol_GPa": {"C11": 774, "C12": 125, "C44": 185}}, "structure_in_PBEsol": {"point_group_within_0.04_Å": "3m", "in_words": "One Co has 3 C at 2.07 Å, and lies 0.31 Å from a site of Ta, which in the perfect crystal has 6 neighbours at a mean 2.22 Å. The largest moments, in μB, are 1.44 on Co.", "nearest_atoms_Å": ["Co 0.00 0.00 0.00", "C -0.18 2.05 -0.18", "C 2.05 -0.18 -0.18", "C -0.18 -0.18 2.05"]}, "change_in_the_cell's_moment_μB": {"PBEsol": 1.8, "r²SCAN": 2.3, "RPBE": 2.1}, "guest's_moment_μB": {"PBEsol": 1.4, "r²SCAN": 1.9, "RPBE": 1.7}, "Bader_charges_and_volumes_in_PBEsol": "Co +0.71 e and 9.4 Å³; the perfect host's C -1.86 e and 10.9 Å³; the perfect host's Ta +1.86 e and 10.9 Å³", "elastic_dipole_eV": {"PBEsol": [-5.1, -5.1, -5.1, 0.1, 0.1, 0.1], "r²SCAN": [-3.9, -3.9, -3.9, 0.0, 0.0, 0.0], "RPBE": [-3.9, -3.9, -3.9, 0.0, 0.0, 0.0]}, "relaxation_volume_Å3": {"PBEsol": -2.4, "r²SCAN": -1.9, "RPBE": -2.0}, "slopes_of_the_formation_energy": {"meV_per_%_of_biaxial_strain": {"(0 0 1)": {"PBEsol": 86, "r²SCAN": 64, "RPBE": 65}}, "meV_per_%_of_strain_under_uniaxial_stress": {"[1 0 0]": {"PBEsol": 37, "r²SCAN": 27, "RPBE": 28}}}, "agreement_of_the_methods": "Each of the defect's volumes and slopes has 3 methods. Of the 3 that aren't close to zero, they agree on every sign, and their range is a median 25% of the largest size.", "series_in_PBEsol": {"hydrostatic_pressure": {"volume_change_%": [-1.5, 0.0, 1.5], "pressure_GPa": [5.29, 0.0, -4.95], "defect": {"change_in_formation_energy_meV": [-85, 0, 68], "mean_distance_from_Co_to_its_3_nearest_C_Å": [2.088, 2.068, 2.046]}}, "biaxial_strain_on_(0 0 1)": {"strain_%": [-2.0, -1.0, 0.0, 1.0, 2.0], "stress_GPa": [-19.39, -9.12, 0.0, 8.07, 15.18], "volume_change_per_unit_strain": 1.68, "defect": {"change_in_formation_energy_meV": [-314, -123, 0, 51, 31], "mean_distance_from_Co_to_its_3_nearest_C_Å": [2.097, 2.145, 2.068, 2.112, 2.049]}}, "uniaxial_stress_along_[1 0 0]": {"strain_%": [-1.0, 0.0, 1.0], "stress_GPa": [-7.78, 0.0, 7.0], "volume_change_per_unit_strain": 0.72, "defect": {"change_in_formation_energy_meV": [-58, 0, 17], "mean_distance_from_Co_to_its_3_nearest_C_Å": [2.092, 2.068, 2.063]}}}, "run_times": ["PBEsol relaxation, in the DFT code (128 atoms): 536 s on 32 vCPUs (Intel Xeon).", "PBEsol relaxation and search for lower states of the perfect supercell, in the DFT code (128 atoms): 142 s on 32 vCPUs (Intel Xeon).", "PBEsol relaxation and search for lower states, in the DFT code (128 atoms): 940 s on 32 vCPUs (Intel Xeon).", "PBEsol relaxations and searches for lower states under strain of the perfect supercell, in the DFT code, 3 runs (128 atoms): 517 to 1,836 s each on 32 vCPUs (AMD EPYC, Intel Xeon).", "PBEsol relaxations and searches for lower states under strain, in the DFT code, 3 runs (128 atoms): 2,067 to 6,275 s each on 32 vCPUs (AMD EPYC, AMD EPYC 9755).", "PBEsol relaxations and searches for lower states under strain, in the DFT code, in which at least one calculation stopped for want of memory, 2 runs (128 atoms): 939 to 1,197 s each on 32 vCPUs (Intel Xeon).", "r²SCAN relaxation and search for lower states of the perfect supercell, in the DFT code (128 atoms): 641 s on 32 vCPUs (Intel Xeon).", "r²SCAN relaxation and search for lower states, in the DFT code (128 atoms): 4,746 s on 32 vCPUs (Intel Xeon).", "RPBE relaxation and search for lower states of the perfect supercell, in the DFT code (128 atoms): 167 s on 32 vCPUs (Intel Xeon).", "RPBE relaxation and search for lower states, in the DFT code (128 atoms): 1,074 s on 32 vCPUs (AMD EPYC 9755)."]}